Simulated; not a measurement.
{"formula": "ZrCo4Sn6", "space_group": "I-42m", "property": "electric field gradients and quadrupole couplings", "method": {"name": "r²SCAN", "program": "dft", "known_error": "In our tests on 74 crystals, none a known magnet or with a U, 83 quadrupole couplings lay typically 10% from the measured ones, but small ones can be far off, and in four salts with nearly degenerate d orbitals Fe's Mössbauer splittings were mostly 1.6 to 3 times too large."}, "notes": ["The gradients are for atoms at rest. Vzz is the tensor's principal value of largest size. A coupling is the size of eQVzz/h, for the isotope's tabulated quadrupole moment Q (Stone, IAEA, INDC(NDS)-0833, 2021). A site's number counts its element's sites in the structure's order.", "Spin–orbit coupling is left out, which can move the gradients at and beside Sn. In our tests it moved some heavy elements' by next to nothing, and Bi's in Bi₂Se₃ by over half.", "The gradients are those of the magnetic state, whose order, uneven filling of the orbitals or slight distortion can give a site a gradient or an asymmetry that the structure's symmetry forbids. Where it makes a site's atoms differ, the largest is given. An NQR line leaves out the hyperfine field of that order, which would split it.", "The remaining notes are on the crystal's structure and ground state.", "r²SCAN puts the magnetic metals Cr, Fe and Co too low in energy beside many of their compounds, so one that has been made can seem unstable, most of all where that element is among its competing phases. r²SCAN puts grey tin, the reference for Sn, about 0.1 eV per atom too far below white tin, the metal (against the real difference in Mehl et al., arXiv:2010.07168). So a metal's formation energy can be about 0.1 eV too high for each Sn atom, as our fit to measured intermetallics also finds, with a wide scatter. That changes its energy above the hull only where elemental Sn is a competing phase."], "caution": "Some of these results are doubtful; see the notes after them.", "values": {"sites": {"Zr": {"Vzz_1e21_V_per_m2": 4.72, "asymmetry": 0.0, "isotope": "91Zr", "quadrupole_coupling_size_MHz": 20.1, "highest_NQR_line_MHz": 6.03}, "Co": {"Vzz_1e21_V_per_m2": -2.02, "asymmetry": 0.07, "Vzz_axis": "at 68° to its shortest bond (to Sn)", "isotope": "59Co", "quadrupole_coupling_size_MHz": 20.5, "highest_NQR_line_MHz": 4.39}, "Sn1": {"Vzz_1e21_V_per_m2": 28.9, "asymmetry": 0.4}, "Sn2": {"Vzz_1e21_V_per_m2": -22.3, "asymmetry": 0.23}}}, "structure": {"cell": {"a": 6.578, "c": 9.327}, "sites": [["Zr", "2a", 0, 0, 0], ["Co", "8i", 0.1813, 0.1813, 0.4301], ["Sn", "4c", 0, 0.5, 0], ["Sn", "8i", 0.1646, 0.1646, 0.712]], "relaxed_in": "r²SCAN", "starting_structure": "a calculated one from the Alexandria database"}, "ground_state": {"method": "r²SCAN", "program": "dft", "energy_above_hull_meV_per_atom": 131, "magnetic_order": "ferromagnetic"}, "notes_on_the_results": {"notes": ["Among the atoms of Co, Vzz lies along 4 different directions.", "By Löwdin's projections, Co's d orbitals hold 8.12 electrons, and dxy + dx²−y² − (dxz + dyz)/2 − dz² is −0.10, with z along the axis of Vzz. These counts move charge from anions to cations, so they compare only between sites with like neighbours, and to about 0.03 electron. A positive imbalance makes Vzz more positive, but uneven p orbitals, which aren't counted, often outweigh it.", "At Zr, Sn1 and Sn2, a coarser mesh of k-points may change the gradient by up to a quarter, or by 0.04 × 10²¹ V/m² where it is small.", "The remaining notes are on the crystal's structure and ground state.", "DFT often gives a metal weak moments that the real one lacks, so this one's may not be real."]}, "run_times": {"this_property": ["r²SCAN single point with electric field gradients, 2 runs (11 atoms, spin-polarised): 52 s (432 k-points) and 1.7 min (10×10×10 k-mesh) on 16 vCPUs (AMD EPYC).", "r²SCAN single point (11 atoms, 432 k-points, spin-polarised): 65 s on 16 vCPUs (AMD EPYC).", "Together these used 59 vCPU-minutes."]}}